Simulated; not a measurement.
{"fragment": "Ru(C2H5)Cp(CO)2", "formula": "RuC9H10O2", "covered_by": "CO*, 15 in the cell, or 8.9 a nm²", "abbreviations": {"Cp": "cyclopentadienyl, C5H5"}, "face": "Ru(10-15)", "about": "Part of a network of reactions for the thermal atomic layer deposition of Ru on itself. The slab was cut from the crystal at rev-vdW-DF2's lattice (a = 2.711, c = 4.276 Å), and is 7.2 Å thick, with its lowest 50% of atoms held. It has narrow (0001) terraces, between steps of both close-packed sorts. In rev-vdW-DF2's tests of this slab with Cl, CO and an adatom, a finer k-mesh than the energies' moved an energy of adsorption by up to 0.01 eV (0.6%), a wider cell (where the site was the same) by 0.01 eV (0.6%), and more held layers by 0.13 eV (7.0%), where the percentages are of those energies' mean size.", "method": "Plane-wave PAW DFT in our DFT code. rev-vdW-DF2 made the structures and vibrations, from starts that learned potentials proposed, and r²SCAN+rVV10, optB88-vdW and RPBE are single points on those structures. optB88-vdW is close kin to rev-vdW-DF2, so their agreement shows little. RPBE has no dispersion, so it binds large fragments too weakly, to the slab and to each other. A star marks what is adsorbed. Energies are electronic, with no zero-point energy unless they say so. PET-MAD ran with D3 dispersion. The slab is Ru100, with its lowest 50 atoms held, in a cell of 1.69 nm² by 27.5 Å, with a dipole correction. Its k-mesh is 2×2 shifted for structures and 2×2 shifted for energies, which are extrapolated from a Gaussian smearing of 0.2 eV. Each energy had a search for lower electronic states. rev-vdW-DF2's also tested for a magnet, and the other methods have spin only where it found one. In a bond or a structure the slab's atoms are marked (s) and the layer's (l), and z is from the slab's highest atom under the layer alone. Atoms count as bonded within 1.22 times the sum of their covalent radii plus 0.1 Å, and hollows of different stacking aren't told apart. Wavenumbers are with the slab held still, so by the reduced mass the stretch of a bond to one of its atoms is too low, by up to about half where that atom is much the lighter. The layer is held still too, so the stretch of a heavy atom's bond to one of its light atoms can be several times too low. The layer's copies are spectators, and whatever the equation names is added to them. Every structure has that same count, which stay whole on the slab but are arranged anew, and its energy is taken against the layer alone, as its own search arranged it, which needn't be the lowest way. What is added can squeeze the spectators into the rest of a small cell, which can cost more than on a wide face at this coverage. Only a metal atom that is added, bare or in a complex, may bond to spectators, and not if one of its ligands is their like. Any other bond to one counts as another species, and so as another step. Whether such a layer would form, or last at a process's temperature, isn't tested here.", "the_layer_alone_in_rev-vdW-DF2": {"copies_by_their_bonds": {"C to 2 Ru": 7, "C to 1 Ru": 3, "C to 3 Ru": 3, "C to 4 Ru; O to 1 Ru": 1, "C to 3 Ru; O to 1 Ru": 1}}, "known_errors": ["Against 9 binding energies of H, O and small molecules on Ru, Rh and Ir, derived from measurements, the mean absolute error was 0.33 eV (29% of the mean size) in rev-vdW-DF2, 0.49 (43%) in r²SCAN+rVV10, 0.33 (29%) in optB88-vdW and 0.29 (25%) in RPBE. In rev-vdW-DF2, all of them were too strong. RPBE's error is mostly that of NH₃ and two alkanes, which it binds too weakly or not at all. In rev-vdW-DF2, 7 differences between them of over 0.2 eV (0.61 on average) were 25% off, and 100% had the right sign. So rev-vdW-DF2 missed our pass mark (0.2 eV and 25%, with differences under 50% off and 85% right in sign). Trends between faces are barely tested. No measured case had a halogen, a precursor or a large ligand, or was on Mo or a compound.", "In all 26 whole reactions that were checked against tabulated enthalpies (of metal halides, carbonyls and RuO₄), all four methods put the way from the gaseous precursor to the film too far uphill, by a mean 1.6 to 1.9 eV a molecule (47% to 57% of the mean size). Their spread doesn't show this error, and how it's shared among the steps is unknown.", "That check is of clean faces. Among spectators only two values were checked, water's binding among O on Ru and CO's barrier to burning among O on Rh (with 0.44 of a layer, against the measured 0.5), and the mean absolute error was 0.18 eV (20% of the mean size) in rev-vdW-DF2, 0.33 (37%) in r²SCAN+rVV10, 0.18 (21%) in optB88-vdW and 0.27 (30%) in RPBE. These are too few for a pass.", "A lower arrangement may exist. A fragment that is no step's reactant has seldom had such a start.", "Of 161 random states and tops on covered faces, a search twice as long from another seed found one lower by over 0.1 eV for 29 (18%), by 1.12 eV at most, and only a higher one for 25. It found one for 1 of the 2 that had none.", "In 14 random cases with no spin in the narrower cells, VASP's r²SCAN+rVV10 gave the saddles' heights over their two ends within 0.008 eV of this program's on average (1.0% of their mean size), and 0.04 eV at worst."], "search": "The learned potential PET-MAD relaxed 56 starts, and then 80 changes to the lowest. The starts brought the free molecule down onto the layer or into a hole in it, or took its poses from the clean face, so a lower form may lie behind a barrier. Another learned potential relaxed the lowest again. DFT relaxed 8 of the proposed structures. The given state is from one that was taken from the path of a step.", "reaction": "Ru(C2H5)Cp(CO)2(g) → Ru(C2H5)Cp(CO)2*", "its_energy_eV": {"covered": {"r²SCAN+rVV10": -3.37, "optB88-vdW": -2.4, "RPBE": 1.6, "signs": "differ, but only by RPBE's"}}, "in_rev-vdW-DF2": {"bonded": "Ru to 3 Ru; C to 3 Ru; O to 1 Ru (×2); C to 2 Ru", "bonded_on_the_clean_face": "Ru to 4 Ru; C to 1 Ru (×4); O to 1 Ru (×2); C to 3 Ru", "bonds_to_the_slab_Å": {"Ru1–Ru(s)": [2.73, 2.87, 3.1], "C19–Ru(s)": [2.11, 2.11, 2.47], "O20–Ru(s)": [2.14], "C21–Ru(s)": [2.11, 2.48], "O22–Ru(s)": [2.24]}, "own_bonds_Å": {"Ru1–C2": 2.27, "C2–C5": 1.51, "Ru1–C9": 2.32, "Ru1–C11": 2.27, "C9–C11": 1.43, "Ru1–C13": 2.22, "C11–C13": 1.43, "Ru1–C15": 2.26, "C13–C15": 1.44, "Ru1–C17": 2.31, "C9–C17": 1.43, "C15–C17": 1.41, "Ru1–C19": 2.1, "C19–O20": 1.27, "Ru1–C21": 1.98, "C21–O22": 1.23}, "bader_charge_e": -0.43, "bader_charges_e": {"Ru1": 0.69, "C2": -0.14, "C5": 0.03, "C9": -0.08, "C11": -0.08, "C13": -0.09, "C15": -0.07, "C17": -0.07, "C19": 0.35, "O20": -1.03, "C21": 0.51, "O22": -1.08}, "work_function_eV": {"the_layer_alone": 6.63, "with_it": 5.63}, "wavenumbers_cm-1": "72 86 103 107 123 139 154 164 177 195 210 266 286 308 316 320 335 348 362 377 387 422 444 465 548 566 574 671 811 819 834 859 869 927 932 941 957 993 1002 1018 1056 1066 1112 1118 1207 1250 1304 1344 1350 1355 1367 1408 1421 1439 1443 1505 2861 2954 2992 3008 3035 3148 3160 3172 3183 3202", "to_the_nearest_spectators_Å": ["H12–O(l) 2.34", "H18–O(l) 2.34", "H7–O(l) 2.40"]}, "notes": ["Ru(C2H5)Cp(CO)2* is bound differently on the clean face (Ru to 4 Ru; C to 1 Ru (×4); O to 1 Ru (×2); C to 3 Ru), so the two faces' values are of unlike states."], "run_times": ["a search for a fragment's layers with the learned potential PET-MAD (170 atoms): 7,143 s on 16 vCPUs (AMD EPYC).", "anneals by molecular dynamics, and relaxations with a learned potential, and not DFT (130 atoms): 87 s on one shared H100.", "relaxations with a learned potential, and not DFT, 2 runs (130 to 152 atoms): 2 to 4 s each on one shared H100.", "rev-vdW-DF2 relaxation of a slab in our DFT code, 12 runs (130 to 152 atoms): 448 to 1,328 s each on 16 vCPUs (AMD EPYC, Intel Xeon, Intel Xeon 6975P-C).", "rev-vdW-DF2 single point on a slab in our DFT code, with a search for lower electronic states, 7 runs (130 to 152 atoms): 79 to 2,731 s each on 16 vCPUs (AMD EPYC, AMD EPYC 9755, Intel Xeon).", "a search for a fragment's poses with the learned potential PET-MAD (122 atoms): 2,779 s on 16 vCPUs (AMD EPYC).", "a search for a fragment's poses among spectators with the learned potential PET-MAD (152 atoms): 3,620 s on 16 vCPUs (Intel Xeon).", "r²SCAN+rVV10 single point on a slab in our DFT code, with a search for lower electronic states, 4 runs (130 to 152 atoms): 375 to 988 s each on 16 vCPUs (AMD EPYC, AMD EPYC 9755, Intel Xeon).", "optB88-vdW single point on a slab in our DFT code, with a search for lower electronic states, 4 runs (130 to 152 atoms): 96 to 255 s each on 16 vCPUs (AMD EPYC, AMD EPYC 9755, Intel Xeon).", "RPBE single point on a slab in our DFT code, with a search for lower electronic states, 4 runs (130 to 152 atoms): 70 to 179 s each on 16 vCPUs (AMD EPYC, AMD EPYC 9755).", "rev-vdW-DF2 force constants of an adsorbate by finite differences in our DFT code, 4 runs (152 atoms): 3,224 to 4,166 s each on 16 vCPUs (AMD EPYC 9755).", "rev-vdW-DF2 relaxation with a molecule's height held in our DFT code, with the learned potential PET-MAD choosing the steps (152 atoms): 1,360 s on 16 vCPUs (AMD EPYC)."]}